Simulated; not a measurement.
{"material": "amorphous Al₆₇Sc₃₃ oxide", "nominal_atomic_percent": {"Al": 26.8, "O": 60.0, "Sc": 13.2}, "how_its_cells_were_made": "The learned potential PET-MAD-S 1.6 cooled 6 melts of about 100 atoms (starting temperature 3200 to 3800 K) at 71 to 83 K/ps, with its pressure corrected to DFT's, to 45% of their starting temperature, and then to 300 K in a few ps. VASP, in r²SCAN+rVV10 without spin, then relaxed each glass's atoms and volume at 0 K. Springs kept the hot anions from pairing. So fast a quench leaves more disorder than a real glass has, and the composition may really crystallise or unmix.", "cell": "Number 3 of 6. One cell's values scatter about the glass's.", "atoms_in_the_cell": {"Al": 27, "O": 60, "Sc": 13}, "structure": {"method": "A learned potential's quench, last relaxed in r²SCAN+rVV10 by our DFT code.", "cubic_cell_side_angstrom": 10.252, "positions_angstrom": {"Al": [[4.42, 9.18, 2.74], [1.89, 3.09, 8.27], [8.48, 9.47, 9.16], [6.53, 7.03, 2.31], [3.44, 1.41, 4.56], [0.2, 5.8, 8.32], [3.0, 3.88, 1.23], [0.84, 1.0, 10.04], [5.7, 4.67, 1.24], [5.6, 7.68, 5.29], [8.31, 2.84, 2.7], [4.73, 2.59, 6.7], [7.35, 2.89, 5.58], [2.79, 7.15, 4.31], [2.34, 0.58, 7.29], [8.59, 0.01, 1.55], [5.86, 9.37, 0.19], [4.07, 4.52, 9.17], [0.92, 1.82, 2.47], [8.36, 7.14, 6.9], [8.65, 7.62, 3.74], [6.28, 0.22, 6.96], [0.41, 2.34, 5.16], [6.98, 4.3, 8.26], [0.29, 5.53, 5.43], [3.22, 10.08, 0.15], [0.81, 8.63, 8.53]], "O": [[2.69, 5.65, 3.35], [2.49, 0.91, 9.01], [1.8, 1.57, 4.06], [9.33, 9.3, 3.09], [4.26, 8.19, 4.16], [6.46, 6.18, 0.65], [5.69, 5.57, 2.87], [6.86, 7.77, 3.99], [7.89, 0.12, 7.7], [3.2, 8.78, 1.57], [7.11, 3.3, 3.93], [1.83, 0.74, 1.28], [7.99, 2.93, 8.84], [4.86, 0.66, 0.5], [9.23, 4.15, 2.01], [9.01, 2.83, 6.09], [1.66, 9.25, 7.06], [1.3, 4.63, 7.64], [10.14, 0.05, 8.84], [7.54, 0.97, 2.72], [4.12, 6.18, 8.51], [10.04, 0.5, 5.65], [9.65, 5.35, 9.78], [7.41, 5.96, 8.49], [9.67, 2.0, 3.6], [8.93, 8.27, 5.51], [0.4, 2.56, 9.22], [1.26, 6.73, 1.31], [4.42, 0.56, 3.38], [9.84, 6.32, 4.02], [1.55, 6.95, 8.53], [7.01, 8.39, 9.4], [5.68, 3.95, 9.51], [7.41, 0.31, 0.13], [0.82, 4.05, 4.76], [6.92, 3.09, 1.33], [9.74, 1.42, 1.12], [3.62, 3.72, 7.51], [1.66, 8.47, 3.74], [6.29, 3.7, 6.72], [5.51, 1.49, 7.95], [1.6, 6.78, 5.69], [1.71, 8.96, 10.01], [8.3, 7.02, 2.09], [6.79, 1.15, 5.49], [4.4, 8.69, 9.55], [4.21, 6.21, 5.51], [5.85, 8.66, 1.81], [9.49, 5.81, 6.8], [3.67, 1.02, 6.25], [4.48, 2.86, 4.83], [5.48, 8.95, 6.66], [2.8, 3.45, 9.79], [4.45, 3.4, 2.11], [9.34, 7.93, 8.29], [1.29, 2.01, 6.9], [9.27, 8.91, 0.53], [3.88, 5.34, 0.64], [6.7, 6.87, 6.43], [1.49, 3.44, 1.94]], "Sc": [[2.95, 7.21, 0.01], [8.46, 0.26, 4.51], [2.83, 5.84, 7.02], [0.63, 5.23, 2.62], [5.76, 2.02, 2.93], [9.27, 3.49, 0.13], [6.25, 1.92, 9.83], [0.99, 8.62, 1.78], [9.38, 1.61, 7.64], [8.28, 6.85, 0.07], [4.34, 4.77, 4.02], [0.61, 8.88, 5.36], [5.73, 7.4, 8.21]]}}, "density": {"method": "The volume that VASP's r²SCAN+rVV10 gave after the learned potential's quench.", "known_error": "It was 4% from the measured density (root mean square) in 45 oxide glasses and dense films.", "g_per_cm3": 3.5}, "thermal_conductivity": {"method": "Calculated by the harmonic theory of Allen and Feldman, in r²SCAN+rVV10 without spin, by our plane-wave PAW DFT code. That relaxed the cell's atoms again at its volume, to 0.003 eV/Å, and found its force constants by perturbation theory, at 500 eV and Γ. They were interpolated to 4×4×4 wavevectors, with the long-ranged forces of the Born charges. A mode's diffusivity sums its couplings to the others by the heat flux, and we gave that sum's delta function a Gaussian's standard deviation of 1.4 meV, which is four spacings of the lower half of the modes. The modes have Bose–Einstein statistics, and the structure is frozen at every temperature. Anharmonicity, the long free paths of sound waves, any electrons' heat and a film's interfaces are left out.", "known_error": "It usually reads low, and it failed its check on films. For about 55 bulk oxide glasses at room temperature, it gave a median 0.8 of the measured value, and 0.65 to 1.1 for eight in ten. About a quarter of those were measured as diffusivities, which we multiplied by our own heat capacities. For 19 oxide and nitride films the median was 0.8 too, but that range was 0.5 to 1.6, and it predicted the changes between one laboratory's films no better than assuming none. In–Zn and In–Ga–Zn oxides read 0.45 to 0.75, and no oxide of Hf or Zr could be checked. Other temperatures are nearly unchecked, and the cold values can be much lower still, as Si₃N₄'s was at 100 K.", "at_300_k_w_per_m_k": 1.41, "along_x_y_and_z_at_300_k_w_per_m_k": [1.43, 1.27, 1.54], "by_temperature_w_per_m_k": {"100 K": 0.54, "150 K": 0.857, "200 K": 1.1, "250 K": 1.28, "300 K": 1.41, "400 K": 1.58, "500 K": 1.67, "600 K": 1.73}}, "dielectric_response": {"method": "Perturbation theory in r²SCAN+rVV10 by our DFT code, on a shifted 2×2×2 mesh, with the ions' part from the harmonic modes at Γ. One soft mode can dominate that part in a cell.", "known_error": "These weren't themselves checked against measurements. In 356 oxide cells both constants were a median 2% above those of a method in VASP, whose static constant erred by about 25% against measured oxides. That one was 1.6 to 1.8 times too high for five of nine films with much La or Zr, and only 0.4 to 0.6 of the four highest measured constants, those of Nb₂O₅, SrTa₂O₆, LaLuO₃ and a bismuth borate.", "electronic_dielectric_constant": 3.38, "static_dielectric_constant": 12.1, "mean_born_charges_e": {"Al": 2.84, "O": -2.05, "Sc": 3.55}}, "run_times": ["r²SCAN+rVV10 relaxation, perturbation theory with a field and Allen–Feldman sums in our DFT code (100 atoms): 296 s on 16 vCPUs (AMD EPYC)."]}